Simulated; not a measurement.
{"formula": "K2Cu2MnBr6", "space_group": "C2/m", "property": "magnetic ground state among collinear orders", "method": {"name": "r²SCAN+U+rVV10 (U = 1.7 eV on Mn)", "program": "dft", "known_error": "On oxides and halides with a U in our tests, it told rightly whether a magnet has a net moment or is an antiferromagnet in 158 of 184, missed measured ordered moments by 0.3 μB on average, and gave an order to 10 of 11 that really have none. Its competing phases and elements may have used any of our builds. Put on one zero, their energies agreed within 0.13 meV per atom in nine of ten, but about one magnetic run in fifty ended in another state."}, "notes": ["The moments are spins alone, and a site's is that within a sphere whose radius is about 0.4 of its atom's shortest bond.", "r²SCAN binds monovalent Cu in halides too weakly against divalent Cu and the metal, by 0.3 to 0.5 eV for each Cu atom in our tests against measurement. So it makes the real CuCl, CuBr and CuI unstable, and halides with less Cu too stable.", "In our tests on five chlorides and bromides, the gap in r²SCAN with a U was up to 1.5 eV too narrow."], "caution": "Some of these results are doubtful; see the notes after them.", "values": {"magnetic_order": "antiferromagnetic", "kind_of_order_is_decided_in_this_method": true, "net_moment_μB_per_formula_unit": 0.0, "site_moments_μB": {"Mn": [4.54, -4.54]}, "list_of_orders": [{"order": "the ground state's order (spins opposed in all of the Mn–Mn pairs at 7.47 Å and half at 7.56 Å)", "energy_meV_per_magnetic_atom": -4.0}, {"order": "spins opposed in half of the Mn–Mn pairs at 7.47 Å and half at 7.56 Å", "energy_meV_per_magnetic_atom": -2.9}, {"order": "spins opposed in half of the Mn–Mn pairs at 7.47 Å and none at 7.56 Å", "energy_meV_per_magnetic_atom": -2.2}, {"order": "spins opposed in none of the Mn–Mn pairs at 7.47 Å and all at 7.56 Å", "energy_meV_per_magnetic_atom": -1.7}, {"order": "parallel spins", "energy_meV_per_magnetic_atom": 0}]}, "structure": {"cell": {"a": 13.151, "b": 7.478, "c": 7.472, "beta": 122.03}, "sites": [["K", "4i", 0.2403, 0, 0.712], ["Cu", "4i", 0.4466, 0, 0.296], ["Mn", "2a", 0, 0, 0], ["Br", "4i", 0.2375, 0, 0.1412], ["Br", "8j", 0.053, 0.2434, 0.2997]], "relaxed_in": "r²SCAN+U+rVV10 (U = 1.7 eV on Mn)", "starting_structure": "a calculated one from the Alexandria database"}, "ground_state": {"method": "r²SCAN+U+rVV10", "program": "dft", "energy_above_hull_meV_per_atom": 67}, "notes_on_the_results": {"notes": ["By their coarse meshes of k-points, the list's energies can be several meV off.", "Spins are opposed in all of the Mn–Mn pairs at 7.47 Å and in half at 7.56 Å. The spins form alternating (1 1 −1) layers, 5.3 Å apart. With its spins parallel, the net moment is 5.00 μB per formula unit, which counts the spin outside the spheres too.", "This is the lowest state found from six collinear starts. The list's distances and energies, per Mn, are from rougher runs with fewer k-points, on the structure relaxed from parallel spins. With the full k-points, and relaxed only where that promised a gain, this state lies 4.0 meV per Mn below parallel spins. Relaxing this order promised next to no gain, so its structure is the one to which the parallel start relaxed. The list leaves out further states, from −1.7 up."]}}